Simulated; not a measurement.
{"formula": "La2IrPdAs2O2", "space_group": "P-4m2", "property": "electric field gradients and quadrupole couplings", "method": {"name": "r²SCAN", "program": "dft", "known_error": "These runs use's own PAW data, which differ from the ground state's."}, "notes": ["The gradients are for atoms at rest. Vzz is the tensor's principal value of largest size. A coupling is the size of eQVzz/h, for the isotope's tabulated quadrupole moment Q (Stone, IAEA, INDC(NDS)-0833, 2021). A site's number counts its element's sites in the structure's order.", "Spin–orbit coupling is left out, which can move the gradients at and beside Ir. In our tests it moved some heavy elements' by next to nothing, and Bi's in Bi₂Se₃ by over half."], "caution": "Some of these results are doubtful; see the notes after them.", "values": {"sites": {"La": {"Vzz_1e21_V_per_m2": 7.66, "asymmetry": 0.27, "isotope": "139La", "quadrupole_coupling_size_MHz": 38.2, "highest_NQR_line_MHz": 8.12}, "Ir": {"Vzz_1e21_V_per_m2": 2.17, "asymmetry": 0.0, "Vzz_axis": "along c", "isotope": "191Ir", "quadrupole_coupling_size_MHz": 42.9, "highest_NQR_line_MHz": 21.4}, "Pd": {"Vzz_1e21_V_per_m2": null}, "As": {"Vzz_1e21_V_per_m2": 2.63, "asymmetry": 0.93, "isotope": "75As", "quadrupole_coupling_size_MHz": 19.7, "highest_NQR_line_MHz": 11.2}, "O1": {"Vzz_1e21_V_per_m2": 0.66, "asymmetry": 0.0, "isotope": "17O", "quadrupole_coupling_size_MHz": 0.407, "highest_NQR_line_MHz": 0.122}, "O2": {"Vzz_1e21_V_per_m2": 0.66, "asymmetry": 0.0, "isotope": "17O", "quadrupole_coupling_size_MHz": 0.411, "highest_NQR_line_MHz": 0.123}}}, "structure": {"cell": {"a": 4.193, "c": 8.443}, "sites": [["La", "2g", 0, 0.5, 0.3618], ["Ir", "1a", 0, 0, 0], ["Pd", "1b", 0.5, 0.5, 0], ["As", "2g", 0, 0.5, 0.8451], ["O", "1c", 0.5, 0.5, 0.5], ["O", "1d", 0, 0, 0.5]], "relaxed_in": "r²SCAN", "starting_structure": "a calculated one from the Open Quantum Materials Database"}, "ground_state": {"method": "r²SCAN", "program": "dft", "energy_above_hull_meV_per_atom": 29, "magnetic_order": "none"}, "notes_on_the_results": {"notes": ["In 10²¹ V/m², Vzz comes out as +8.6 (asymmetry 0.00) at Pd. That isn't given as a value, since it's what is left of large parts that cancel, on which our codes have disagreed.", "By Löwdin's projections in the DFT code, Ir's d orbitals hold 8.11 electrons, and dxy + dx²−y² − (dxz + dyz)/2 − dz² is −0.13, with z along the axis of Vzz. These counts move charge from anions to cations, so they compare only between sites with like neighbours, and to about 0.03 electron. A positive imbalance makes Vzz more positive, but uneven p orbitals, which aren't counted, often outweigh it.", "The gradient at Ir is less sure than the known error says.", "At La, As, O1 and O2, a coarser mesh of k-points may change the gradient by up to a quarter, or by 0.04 × 10²¹ V/m² where it is small.", "Where the asymmetry is near 1, Vzz's sign and axis say little."]}, "run_times": {"this_property": ["r²SCAN single point with electric field gradients (8 atoms, 2,700 k-points): 1.9 min on 4 vCPUs (Intel Xeon).", "r²SCAN single point with electric field gradients on a coarser k-mesh as a check (8 atoms, 1,210 k-points): 40 s on 4 vCPUs (Intel Xeon).", "r²SCAN single point (8 atoms, 576 k-points): 35 s on 4 vCPUs (AMD EPYC).", "Together these used 12 vCPU-minutes."]}}